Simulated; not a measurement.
{"formula": "PrBC", "space_group": "P2_12_12_1", "property": "Bader charges", "method": {"name": "r²SCAN, with Bader's analysis of the density", "program": "our DFT code", "known_error": "In our tests on ten compounds of lanthanides with 4f in the core, our DFT code's charge on the lanthanide was 0.03 to 0.08 e higher than VASP's, and no other element's differed by more."}, "notes": ["Sites are numbered by element in the order of the structure's list, and are given only where an element's atoms differ by 0.05 e or more.", "A Bader charge is not an oxidation state: in a salt it's usually smaller, and in an alloy it also counts how the atoms share the space.", "Our own script averages the atoms' charges, and gives any maximum of the density on a bond between two like atoms of a non-metal or metalloid to those atoms.", "Electrons between the atoms, as in an electride, count as an atom's unless the density has a maximum there.", "The remaining notes are on the crystal's structure and ground state.", "Pr is calculated as trivalent, with its 4f electrons held in the core, so their moment and levels are left out. Its PAW file is pslibrary's, regenerated with an added f projector that was set by agreement with VASP."], "values": {"mean_charges_e": {"Pr": 1.58, "B": 0.86, "C": -2.44}, "charges_of_unlike_sites_e": {"Pr1": 1.51, "Pr2": 1.51, "Pr3": 1.57, "Pr4": 1.67, "Pr5": 1.64, "B1": 1.25, "B2": 0.15, "B3": 1.38, "B4": 0.19, "B5": 1.31, "C1": -2.52, "C2": -2.57, "C3": -2.29, "C4": -2.55, "C5": -2.26}, "mean_basin_volumes_Å3": {"Pr": 20.0, "B": 7.9, "C": 17.5}}, "structure": {"cell": {"a": 8.546, "b": 8.594, "c": 12.34}, "sites": [["Pr", "4a", 0.0505, 0.0965, 0.141], ["Pr", "4a", 0.0623, 0.6977, 0.6325], ["Pr", "4a", 0.1599, 0.5941, 0.9042], ["Pr", "4a", 0.1597, 0.9914, 0.4212], ["Pr", "4a", 0.2447, 0.29, 0.6751], ["B", "4a", 0.0184, 0.8884, 0.9596], ["B", "4a", 0.0599, 0.2985, 0.3214], ["B", "4a", 0.0947, 0.974, 0.7411], ["B", "4a", 0.1158, 0.3958, 0.2139], ["B", "4a", 0.1822, 0.3102, 0.9931], ["C", "4a", 0.0224, 0.306, 0.4389], ["C", "4a", 0.0565, 0.89, 0.8426], ["C", "4a", 0.1435, 0.9977, 0.6288], ["C", "4a", 0.145, 0.3944, 0.0945], ["C", "4a", 0.246, 0.2988, 0.8837]], "relaxed_in": "r²SCAN", "starting_structure": "a calculated one from the Materials Project"}, "ground_state": {"method": "r²SCAN", "program": "our DFT code", "energy_above_hull_meV_per_atom": 0, "magnetic_order_without_4f_moments": "none"}, "run_times": {"this_property": ["Our DFT code, r²SCAN single point with Bader charges (60 atoms, 96 k-points): 2.2 min on 16 vCPUs (AMD EPYC)."]}}